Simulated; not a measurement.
{"formula": "MgCrRh4In2", "space_group": "P4/mmm", "property": "electric field gradients and quadrupole couplings", "method": {"name": "r²SCAN", "program": "dft", "known_error": "In our tests on 74 crystals, none a known magnet or with a U, 83 quadrupole couplings lay typically 10% from the measured ones, but small ones can be far off, and in four salts with nearly degenerate d orbitals Fe's Mössbauer splittings were mostly 1.6 to 3 times too large."}, "notes": ["The gradients are for atoms at rest. Vzz is the tensor's principal value of largest size. A coupling is the size of eQVzz/h, for the isotope's tabulated quadrupole moment Q (Stone, IAEA, INDC(NDS)-0833, 2021). A site's number counts its element's sites in the structure's order.", "Spin–orbit coupling is left out, which can move the gradients at and beside In. In our tests it moved some heavy elements' by next to nothing, and Bi's in Bi₂Se₃ by over half.", "The remaining notes are on the crystal's structure and ground state.", "r²SCAN puts the magnetic metals Cr, Fe and Co too low in energy beside many of their compounds, so one that has been made can seem unstable, most of all where that element is among its competing phases.", "r²SCAN can give a metal moments that are too large, or that the real one lacks, and can choose the wrong order."], "caution": "Some of these results are doubtful; see the notes after them.", "values": {"sites": {"Mg": {"Vzz_1e21_V_per_m2": -0.08, "asymmetry": 0.7, "isotope": "25Mg", "quadrupole_coupling_size_MHz": 0.362, "highest_NQR_line_MHz": 0.101}, "Cr": {"Vzz_1e21_V_per_m2": 0.42, "asymmetry": 0.95, "isotope": "53Cr", "quadrupole_coupling_size_MHz": 1.51, "highest_NQR_line_MHz": 0.862}, "Rh": {"Vzz_1e21_V_per_m2": 2.27, "asymmetry": 0.6}, "In1": {"Vzz_1e21_V_per_m2": 0.13, "asymmetry": 0.13, "Vzz_axis": "at right angles to c", "isotope": "115In", "quadrupole_coupling_size_MHz": 2.48, "highest_NQR_line_MHz": 0.412}, "In2": {"Vzz_1e21_V_per_m2": 0.47, "asymmetry": 0.84, "Vzz_axis": "at right angles to c", "isotope": "115In", "quadrupole_coupling_size_MHz": 8.7, "highest_NQR_line_MHz": 1.36}}}, "structure": {"cell": {"a": 4.427, "c": 6.267}, "sites": [["Mg", "1a", 0, 0, 0], ["Cr", "1d", 0.5, 0.5, 0.5], ["Rh", "4i", 0, 0.5, 0.2555], ["In", "1b", 0, 0, 0.5], ["In", "1c", 0.5, 0.5, 0]], "relaxed_in": "r²SCAN", "starting_structure": "a calculated one from the Open Quantum Materials Database"}, "ground_state": {"method": "r²SCAN", "program": "dft", "energy_above_hull_meV_per_atom": 18, "magnetic_order": "antiferromagnetic"}, "notes_on_the_results": {"notes": ["At In1, a coarser mesh of k-points changes the gradient by 7%.", "By Löwdin's projections, In1's p orbital along the axis of Vzz holds 0.78 electrons, and the two across it 0.80 each on average; In2's p orbital along the axis of Vzz holds 0.83 electrons, and the two across it 0.82 each on average. These counts move charge from anions to cations, so they compare only between sites with like neighbours, and to about 0.03 electron. In our tests an imbalance of under 0.2 electron followed the gradient poorly.", "At Mg, Cr and Rh, a coarser mesh of k-points may change the gradient by up to a quarter, or by 0.04 × 10²¹ V/m² where it is small.", "The gradients are those of the magnetic state, whose order, uneven filling of the orbitals or slight distortion can give a site a gradient or an asymmetry that the structure's symmetry forbids. Where it makes a site's atoms differ, the largest is given. Vzz runs from +1.45 to +2.27 at Rh. An NQR line leaves out the hyperfine field of that order, which would split it.", "Where the asymmetry is near 1, Vzz's sign and axis say little."]}, "run_times": {"this_property": ["r²SCAN single point with electric field gradients, 2 runs (16 atoms, spin-polarised): 35 s (360 k-points) and 53 s (700 k-points) on 16 vCPUs (AMD EPYC).", "r²SCAN single point (16 atoms, 360 k-points, spin-polarised): 44 s on 16 vCPUs (AMD EPYC).", "Together these used 35 vCPU-minutes."]}}